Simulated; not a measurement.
{"material": "A free film of cubic (Fm-3m) ZrO2 with (111) faces, 5 layers of cations thick, at +1.5% biaxial strain, bare", "series": ["A free film of cubic (Fm-3m) ZrO2 with (111) faces, 5 layers of cations thick, bare. What changes is the strain.", "A free film of ZrO2 with faces that come from the fluorite cube's {111}, 5 layers of cations thick, at +1.5% biaxial strain, bare. What changes is the phase and its face.", "A free film of a compound in the phase cubic (Fm-3m) with (111) faces, 5 layers of cations thick, at +1.5% biaxial strain, bare. What changes is the compound."], "method": "Plane-wave PAW DFT in VASP 6.6.1, with static nuclei and a 600 eV cutoff, on a neutral periodic film of Zr20O40 with 14 Å of vacuum and a dipole correction. It was cut from the crystal's r²SCAN+rVV10 structure (indexed on a cell of 5.080, 5.080 and 5.080 Å at 90.0°, 90.0° and 90.0°), with a face of 7.292 × 7.292 Å at 60.0°. Energies are on a 1×2 k-mesh that is shifted off Γ. Levels are on a 2×2 one with Γ, which can miss a band's edge, and so are HSE06's energies, as differences from r²SCAN+rVV10's. One-shot HSE06 is HSE06's energy and levels on r²SCAN+rVV10's orbitals, without self-consistency. There is no vibrational energy, substrate or electrode. The learned potential PET-MAD, with an electrostatic term of ours, relaxed 247 arrangements of a face on 1 cut between the layers of cations, with the inside held, and then 53 whole films. It also relaxed 2 starts made from the forms that like films take at another thickness or strain, in a smaller cell or in a like compound. With steps from PET-MAD, r²SCAN+rVV10 relaxed 3 structures, and this is the lowest that keeps the phase. The others ended -1.10 and -1.10 eV from it. No larger cell was searched, and no other phase unless this film or a like one fell into it. It was held to the symmetry that it was cut with. The other functionals' values are single points on that structure and on its crystal's. By our own marks, a film keeps its phase if at most a twentieth of its middle layers' bonds break, as few are new, and as vectors they lie within 0.11 Å of the crystal's on average. A bond that moves by over 1.2 Å counts as broken.", "known_errors": ["r²SCAN+rVV10's bare surface energies, as means over Wulff shapes, against 17 measured on oxides, nearly all by calorimetry on powders: 28% off on average (our mark is 25%), and 7 are too large in size; the changes between them are 79% off (mark 50%), and 37 of 49 go the right way. This missed our marks. The measurements disagree too: monoclinic ZrO2 has 3.45 J/m² by its heat of solution (Radha et al., 2009), and 1.93 by that of adsorbing water (Drazin and Castro, 2015).", "r²SCAN+rVV10's shifts of the outer atoms, against 18 from diffraction on TiO2, Al2O3, MgO and ZnO: 64% off on average (our mark is 40%), and 12 are too large in size; 16 of 18 have the right sign. This missed our marks.", "The crystals' ionisation energies in HSE06, one-shot or self-consistent, against 9 from photoemission on oxides and GaN: 7% off on average (our mark is 10%), and 3 are too large in size; the changes between them are 71% off (mark 50%), and 24 of 27 go the right way. This missed our marks.", "A search with twice the effort, from another seed, found a lower form, by over 0.02 J/m², in 0 of 40 bare films that keep their phase. The largest gain was 0.00 J/m², or 0% of their mean surface energy.", "The records give the forms so found, but a film with no such start may have missed as much.", "In PBEsol, Quantum ESPRESSO's energies for each area differ from VASP's by 1.1% on average, in 82 of our bare films.", "On average over the 319 of our bare ZrO2 films that had both, one-shot HSE06 differs from self-consistent HSE06 by 0.2% in the energy for each area, +0.05 eV (+0.6%) in the ionisation energy and +0.12 eV (+2.4%) in the gap."], "thickness_at_the_crystal's_density_nm": 1.44, "r²SCAN+rVV10_phase": "Of the 64 bonds that its middle has as cut, it has broken 0, and it has made 0 new. As vectors they lie 0.00 Å from the crystal's. The coordination there is 8.0. So it keeps its phase, but only while its symmetry is held. Without its symmetry, the lowest film that was found lies 1.10 eV a cell (55 meV per cation) lower in r²SCAN+rVV10, at the same lattice. Of the 64 bonds that that one's middle has as cut, it has broken 0, and it has made 0 new. As vectors they lie 0.26 Å from the crystal's. The coordination there is 6.7. So it has left its phase, as it was cut. Of the compound's crystals that we calculated, each turned and strained to fit, the nearest to its middle is tetragonal (P4₂/nmc), with the atoms a root-mean-square 0.05 Å off, and the next is cubic P-43m (the rhombohedral R3m phase before any strain), at 0.17 Å.", "energies": {"about": "The film's energy over that of its crystal under the same strain, for the area of its two faces, so it's their mean.", "surface_energy_J_per_m2": {"r²SCAN+rVV10": 1.396, "r²SCAN": 1.163, "PBEsol": 1.145, "LDA": 1.39, "one-shot HSE06": 1.104, "spread_as_percent_of_the_main_value": 21}, "the_compound's_usual_phase": "monoclinic (P2₁/c)", "the_film's_energy_over_that_phase's_crystal_meV_per_cation": {"r²SCAN+rVV10": 553.2, "r²SCAN": 512.3, "PBEsol": 490.6, "LDA": 526.0, "one-shot HSE06": 509.9}, "its_own_crystal's_part_of_that_meV_per_cation": {"r²SCAN+rVV10": 152.1, "r²SCAN": 178.1, "PBEsol": 161.6, "LDA": 126.6, "one-shot HSE06": 192.5}}, "r²SCAN+rVV10_stress": {"about": "The film's stress beyond its crystal's, as the mean of its two faces. It's positive where a face would shrink, and x is along the cell's first axis.", "surface_stress_N_per_m": {"xx": 5.55, "yy": 5.54, "xy": -0.01}, "the_crystal's_own_GPa": {"xx": 4.5, "yy": 4.5, "xy": 0.0}}, "levels_eV": {"the_top's_vacuum_over_the_bottom's": {"r²SCAN+rVV10": 0.0, "r²SCAN": 0.0, "PBEsol": 0.0, "LDA": 0.0}, "about_the_edges": "Against the vacuum beside each face. The film's own edges are its last filled and first empty levels, wherever in the film they lie. The crystal's edges are those of the bulk, placed by the mean potential at the middle layers' cations, so they leave out surface states and confinement.", "the_film's_own_edges": {"r²SCAN+rVV10": {"top": {"ionisation_energy": 7.05, "electron_affinity": 3.05}, "bottom": {"ionisation_energy": 7.05, "electron_affinity": 3.05}, "gap": 3.99}, "one-shot HSE06": {"top": {"ionisation_energy": 7.75, "electron_affinity": 2.55}, "bottom": {"ionisation_energy": 7.75, "electron_affinity": 2.55}, "gap": 5.19}}, "the_crystal's_edges": {"r²SCAN+rVV10": {"top": {"ionisation_energy": 7.05, "electron_affinity": 3.21}, "bottom": {"ionisation_energy": 7.05, "electron_affinity": 3.21}, "gap": 3.85}, "one-shot HSE06": {"top": {"ionisation_energy": 7.75, "electron_affinity": 2.7}, "bottom": {"ionisation_energy": 7.75, "electron_affinity": 2.7}, "gap": 5.04}}}, "r²SCAN+rVV10_structure": {"about": "Coordinations are Hoppe's effective ones, with their weighted bond lengths. An anion's charge is Bader's, with its hydrogens'. A face's anions are those down to 1.2 Å under its outer layer of cations.", "space_group_within_0.05_A": "P-3m1", "its_cut_leaves_two_like_faces": true, "the_crystal": {"coordination": 8.0, "bond_A": 2.208, "bader_charge_e": 2.72, "anions": ["8 O on 4 cations at 2.21 Å, -1.36 e"]}, "layers_of_cations_from_the_top": {"coordination": [6.9, 7.9, 8.0, 7.9, 6.9], "bond_A": [2.209, 2.203, 2.212, 2.203, 2.209], "bader_charge_e": [2.69, 2.72, 2.72, 2.72, 2.69]}, "spacings_between_them_A": [2.836, 2.896, 2.896, 2.836], "their_changes_from_the_crystal's_percent": [-1.6, 0.5, 0.5, -1.6], "each_face's_anions_and_any_foreign_ones_inside": {"top": ["4 O on 3 cations at 2.24 Å, -1.35 e", "4 O on 4 cations at 2.20 Å, -1.35 e"], "bottom": ["4 O on 3 cations at 2.24 Å, -1.35 e", "4 O on 4 cations at 2.20 Å, -1.35 e"]}, "cell_A": [[7.292, 0.0, 0.0], [3.646, 6.315, 0.0], [0.0, 0.0, 27.0]], "fractional_positions": {"O": "0.1667 0.1667 0.7403; 0.6667 0.6667 0.7403; 0.1667 0.6667 0.7403; 0.6667 0.1667 0.7403; 0.3333 0.3333 0.6859; 0.8333 0.8333 0.6859; 0.8333 0.3333 0.6859; 0.3333 0.8333 0.6859; 0.5000 0.5000 0.6339; 0.0000 0.0000 0.6339; 0.5000 0.0000 0.6339; 0.0000 0.5000 0.6339; 0.6667 0.6667 0.5810; 0.1667 0.1667 0.5810; 0.1667 0.6667 0.5810; 0.6667 0.1667 0.5810; 0.8333 0.8333 0.5262; 0.3333 0.3333 0.5262; 0.8333 0.3333 0.5262; 0.3333 0.8333 0.5262; 0.0000 0.0000 0.4738; 0.5000 0.5000 0.4738; 0.5000 0.0000 0.4738; 0.0000 0.5000 0.4738; 0.1667 0.1667 0.4190; 0.6667 0.6667 0.4190; 0.1667 0.6667 0.4190; 0.6667 0.1667 0.4190; 0.3333 0.3333 0.3661; 0.8333 0.8333 0.3661; 0.8333 0.3333 0.3661; 0.3333 0.8333 0.3661; 0.5000 0.5000 0.3141; 0.0000 0.0000 0.3141; 0.5000 0.0000 0.3141; 0.0000 0.5000 0.3141; 0.1667 0.1667 0.2597; 0.6667 0.6667 0.2597; 0.1667 0.6667 0.2597; 0.6667 0.1667 0.2597", "Zr": "0.0000 0.0000 0.7123; 0.0000 0.5000 0.7123; 0.5000 0.0000 0.7123; 0.5000 0.5000 0.7123; 0.3333 0.3333 0.6073; 0.3333 0.8333 0.6073; 0.8333 0.3333 0.6073; 0.8333 0.8333 0.6073; 0.6667 0.6667 0.5000; 0.6667 0.1667 0.5000; 0.1667 0.6667 0.5000; 0.1667 0.1667 0.5000; 0.0000 0.0000 0.3927; 0.0000 0.5000 0.3927; 0.5000 0.0000 0.3927; 0.5000 0.5000 0.3927; 0.3333 0.3333 0.2877; 0.3333 0.8333 0.2877; 0.8333 0.3333 0.2877; 0.8333 0.8333 0.2877"}}, "run_times": ["a crystal's r²SCAN+rVV10 relaxation in VASP, with steps from PET-MAD, 3 runs (12 atoms): 330 to 537 s each on 8 vCPUs (Intel Xeon).", "a search of the faces with the learned potential PET-MAD, 2 runs (60 atoms): 335 to 492 s each on 16 vCPUs (Intel Xeon).", "a film's r²SCAN+rVV10 relaxation in VASP, with steps from PET-MAD, 4 runs (60 atoms): 456 to 2,229 s each on 16 vCPUs (AMD EPYC, Intel Xeon).", "relaxations with the learned potential PET-MAD (60 atoms): 101 s on 8 vCPUs (Intel Xeon).", "a film's single points in VASP, in r²SCAN+rVV10, r²SCAN, PBEsol and the LDA, with Bader's charges by critic2 (60 atoms): 988 s on 16 vCPUs (AMD EPYC).", "a film's one-shot HSE06 single point in VASP, after one in r²SCAN+rVV10 (60 atoms): 1,735 s on 16 vCPUs (AMD EPYC).", "a crystal's single points in VASP, in r²SCAN+rVV10, r²SCAN, PBEsol and the LDA, with Bader's charges by critic2, 3 runs (12 atoms): 214 to 314 s each on 8 vCPUs (AMD EPYC, Intel Xeon).", "a crystal's one-shot HSE06 single point in VASP, after one in r²SCAN+rVV10, 4 runs (12 atoms): 185 to 311 s each on 8 vCPUs (AMD EPYC).", "a crystal's r²SCAN+rVV10 relaxation in VASP, with steps from PET-MAD, 10 runs (12 to 24 atoms): 274 to 1,537 s each on 16 vCPUs (AMD EPYC, Intel Xeon).", "a crystal's single points in VASP, in r²SCAN+rVV10, r²SCAN, PBEsol and the LDA, with Bader's charges by critic2 (12 atoms): 179 s on 16 vCPUs (AMD EPYC)."]}